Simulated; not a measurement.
{"formula": "AgSbO3", "space_group": "R-3", "property": "lattice thermal conductivity", "of": {"temperature_K": 300}, "method": {"name": "harmonic phonons by finite displacements in r²SCAN", "program": "Our DFT code for the forces and phonopy 4.13 for the interpolation, with our own scripts for the force constants and sums", "known_error": "In our tests of r²SCAN, 11 of 136 crystals with a measured structure had an imaginary mode, and in 7 crystals whose lowest mode was at 20i to 73i cm⁻¹, VASP's lay within 9 cm⁻¹ of it."}, "notes": ["Wavevectors q are in the reciprocal axes of the conventional cell.", "The values leave out spin–orbit coupling.", "The remaining notes are on the crystal's structure and ground state.", "A real form can lie above another if it is made at high pressure or temperature. DFT can also misrank two forms, as r²SCAN puts rutile above anatase, and hcp Co above bcc.", "r²SCAN puts Cu's and Ag's filled d levels too high, so such a compound's gap is typically 0.8 to 1.5 eV too narrow, and can close."], "values": {"conductivity_W_per_m_K": null}, "structure": {"cell": {"a": 5.341, "c": 16.773}, "sites": [["Ag", "6c", 0, 0, 0.1392], ["Sb", "6c", 0, 0, 0.3371], ["O", "18f", 0.0068, 0.3883, 0.9333]], "relaxed_in": "r²SCAN", "starting_structure": "a calculated one from the Materials Project"}, "ground_state": {"method": "r²SCAN", "program": "our DFT code", "energy_above_hull_meV_per_atom": 19, "magnetic_order": "none"}, "notes_on_the_results": {"notes": ["No conductivity was calculated, since the Boltzmann equation needs every phonon to be real.", "There are imaginary modes at 1 of the 4 wavevectors that were calculated. The lowest calculated mode is 18i cm⁻¹ at q = (0, 0, 3/2). It has 51% of its kinetic energy on Sb, 29% on Ag and 20% on O, and moves the atoms mostly perpendicular to c. So the crystal would probably distort at 0 K, unless zero-point motion prevents it. Heat can make such a structure stable, which harmonic phonons can't show.", "The remaining notes are on the crystal's structure and ground state.", "The crystal lies 19 meV per atom above another structure of this formula, a measured one (COD 4336321) in space group Fd-3m."]}, "run_times": {"this_property": ["Our DFT code, r²SCAN single point (10 atoms, 8×8×8 k-mesh): 19 s on 4 vCPUs (AMD EPYC).", "Our DFT code, r²SCAN single point, 47 runs: from 15 s (10 atoms, 8×8×8 k-mesh) to 59 s (20 atoms, 256 k-points) on 16 vCPUs, summing to 27 min.", "Our DFT code, r²SCAN DFPT permittivity and Born charges with their ground state (10 atoms, 320 k-points, further k-points of its own for the field's response): 58 s on 16 vCPUs (AMD EPYC).", "phonopy, phonon spectrum and thermal properties from given force constants (10 atoms): 5 s on 4 vCPUs (Intel Xeon).", "phonopy, phonon density of states from given force constants (10 atoms): 3 s on 4 vCPUs (Intel Xeon).", "Together these used 7.5 vCPU-hours."]}}